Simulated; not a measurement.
{"formula": "Ba6MgIn3", "space_group": "P2_1/m", "property": "magnetic ground state among collinear orders", "method": {"name": "r²SCAN", "program": "dft", "known_error": "On metals with no moment on V to Ni or in an f shell in our tests, it told rightly whether a magnet has a net moment or is an antiferromagnet in 4 of 7, gave moments to 7 of 18 that have no magnetic order, and made weak magnets' moments several times too large. Its competing phases and elements may have used any of our builds. Put on one zero, their energies agreed within 0.13 meV per atom in nine of ten, but about one magnetic run in fifty ended in another state."}, "values": {"magnetic_order": "none", "kind_of_order_is_decided_in_this_method": true, "net_moment_μB_per_formula_unit": 0.0}, "structure": {"cell": {"a": 10.925, "b": 5.953, "c": 13.564, "beta": 106.95}, "sites": [["Ba", "2e", 0.0292, 0.25, 0.4169], ["Ba", "2e", 0.2315, 0.25, 0.9995], ["Ba", "2e", 0.3698, 0.25, 0.3435], ["Ba", "2e", 0.3908, 0.25, 0.6222], ["Ba", "2e", 0.6773, 0.25, 0.1978], ["Ba", "2e", 0.8558, 0.25, 0.8195], ["Mg", "2e", 0.5322, 0.25, 0.9083], ["In", "2e", 0.1257, 0.25, 0.7279], ["In", "2e", 0.7166, 0.25, 0.523], ["In", "2e", 0.9675, 0.25, 0.1349]], "relaxed_in": "r²SCAN", "starting_structure": "a calculated one from the Alexandria database"}, "ground_state": {"method": "r²SCAN", "program": "dft", "energy_above_hull_meV_per_atom": 68}, "notes_on_the_results": {"notes": ["No moments survive from a start with parallel spins."]}}